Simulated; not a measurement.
{"material": "amorphous SiO₂/largely crystalline HfO₂ with an oxide layer of 50% Lu and 50% Sr", "family": "dipole layers between amorphous silica and largely crystalline hafnia", "design": {"dopant": "Sr", "codopant": "Lu", "share": 50}, "added_cations_1e14_per_cm2": {"Lu": 3.63, "Sr": 3.63}, "method": "Learned potentials made this structure. NEP89 quenched the two films, and PET-MAD relaxed them, and then, with every mass set to 25 u, melted the middle of the stack at 5000 K, held it at 3200 K for 4.5 ps, cooled it to 1400 K in 9 ps and then to 100 K, and relaxed it. r²SCAN at 500 eV (PAW, Γ point, dipole correction) then relaxed it for up to 12 steps, towards 0.12 eV/Å. Atoms tagged 0 stayed where the potentials put them, and those tagged 2 moved as one body. The undoped stacks' and crystalline oxides' values were calculated beforehand in the DFT code, with the same PAW files. A threshold shift is the vacuum step of a blank, which is the same stack with a layer of HfO₂, less this stack's.", "check_against_measurements": "This method missed its check: for six elements, differences between mean shifts were 0.32 V off, where 0.25 was allowed and predicting no change gives 0.44. That supports a large change's direction, and not its size. The other quantities are unchecked. No measured shift was compared for Lu. Measured with Sr alone, in other stacks: the most negative of five caps of unknown dose (Kirsch et al., Applied Physics Letters, 2008), whose shifts were 0.25 to 0.6 V in size (Sivasubramani et al., VLSI Symposium 2007).", "limits": "There is no silicon channel, gate metal or fixed charge, and the layer was put at the interface by hand. The potentials have no explicit long-range electrostatics. PET-MAD's energies favour large dipoles more than r²SCAN's do, so it probably exaggerates differences between layers. The slab's free faces can set its gap. The melt's height is fixed by an assumed volume for each oxide, which the added thickness mostly repeats.", "note": "This is one small glass. Its step scatters from glass to glass by 0.6 to 1.2 V, depending on the layer, so only the mean of many is a prediction. A state's shares are as the DFT code divides it among the atoms, and another division would give other shares.", "zero_of_the_shifts": "The blank only adds HfO₂ to HfO₂, which should shift nothing, yet its vacuum step lies 0.26 ± 0.05 V from that of the stack with no layer, for an unknown cause. So the zero of these shifts is unsure by about that much, and those from the blank were mostly more negative than the measured ones.", "threshold_shift_of_all_cells_V": {"mean": -0.801, "standard_error": 0.08, "cells": 128, "mean_from_the_stack_with_no_layer": -0.537}, "r2SCAN": {"vacuum_step_hafnia_less_silica_eV": -0.51, "slab_gap_eV": 3.831, "highest_filled_state_shares": {"O": 0.92, "Si": 0.0, "Hf": 0.04, "Lu": 0.03, "Sr": 0.0}, "lowest_empty_state_shares": {"O": 0.63, "Si": 0.12, "Hf": 0.04, "Lu": 0.07, "Sr": 0.14}, "threshold_shift_V": -1.083, "largest_force_left_eV_per_angstrom": 0.1, "dopants": {"Lu": {"effective_coordination_number": 5.05, "oxygen_bond_angstrom": 2.198, "share_of_its_oxygens_on_Si": 0.41, "share_of_its_oxygens_on_Hf": 0.71}, "Sr": {"effective_coordination_number": 4.67, "oxygen_bond_angstrom": 2.508, "share_of_its_oxygens_on_Si": 0.73, "share_of_its_oxygens_on_Hf": 0.4}}, "Si_O_Si_bridges": 41, "oxygens_on_one_Si": 14, "O_O_bonds": 0}, "structure_from_the_learned_potentials": {"cell_angstrom": [10.5, 10.5, 29.0], "elements": "O O O Si O O Si O O Si Si Si O O Si Si O Si O Si O Si Si Si O O Si O Si O O O Si Si O O Si O O Si O O Si O O O O O O O O O O Si O Si Si O O Si O O O O O O O O Si O O O O O O O Hf Hf Hf Hf Hf Hf O Hf O Hf O O O O Hf O Hf O O O Hf O O Hf O O O O O O Hf Hf O O O O Hf Hf O O O O O O O O O O Hf O O O O O Hf Hf Hf Hf O Hf O Hf O O O O O Hf O Lu Sr O O Sr Lu Lu Sr O O O Lu O O O Sr O", "tags": "100100001000001110111101111100100010100001000010111100110001100001110101211222212111111212221122221122111111212121212111212221212211222212121221111111111111111111", "positions_angstrom": [[6.489, 8.154, 15.494], [1.394, 6.51, 7.408], [8.62, 4.161, 5.151], [2.157, 5.122, 13.474], [8.257, 10.079, 8.691], [5.277, 7.773, 5.623], [3.845, 8.242, 6.191], [9.301, 0.424, 6.589], [5.209, 8.393, 10.032], [4.896, 7.31, 8.901], [1.675, 0.043, 8.776], [8.517, 4.153, 8.279], [9.757, 8.275, 7.322], [2.667, 0.768, 7.74], [6.309, 1.222, 11.169], [7.745, 2.753, 13.661], [6.473, 3.017, 14.614], [6.628, 7.547, 6.477], [4.158, 6.046, 9.696], [3.279, 1.367, 10.938], [3.856, 2.321, 9.766], [8.325, 9.559, 10.27], [4.367, 3.67, 6.194], [2.734, 8.1, 13.226], [2.851, 4.143, 14.535], [2.095, 6.733, 13.844], [9.095, 6.504, 10.216], [1.366, 7.25, 17.765], [2.022, 5.938, 6.026], [6.277, 7.185, 8.044], [6.96, 10.194, 11.039], [3.202, 4.806, 6.059], [3.911, 0.792, 6.729], [8.727, 9.536, 7.24], [6.371, 2.099, 9.771], [3.847, 7.892, 7.795], [1.285, 8.602, 16.804], [3.892, 2.138, 5.771], [4.679, 3.568, 7.783], [0.535, 7.675, 8.129], [0.061, 2.708, 6.32], [9.121, 6.715, 13.926], [7.195, 4.681, 5.821], [7.486, 8.92, 6.409], [1.434, 8.998, 8.373], [0.747, 5.16, 5.309], [9.957, 1.84, 20.119], [3.81, 9.864, 5.948], [10.426, 7.018, 9.463], [4.748, 0.812, 11.631], [4.173, 8.614, 13.88], [2.35, 1.885, 12.122], [7.202, 4.192, 7.359], [10.064, 4.243, 5.97], [8.17, 7.882, 10.437], [3.926, 6.144, 11.325], [5.148, 2.332, 8.712], [7.341, 6.294, 5.76], [0.371, 0.977, 8.575], [9.534, 5.394, 13.12], [2.351, 0.189, 10.235], [2.702, 7.331, 5.436], [9.688, 4.899, 7.422], [8.979, 2.593, 8.396], [5.714, 4.137, 5.343], [2.872, 5.077, 11.97], [5.349, 6.29, 12.068], [8.366, 5.175, 9.546], [9.943, 1.676, 7.444], [3.263, 7.666, 11.702], [5.21, 1.019, 7.725], [1.722, 9.332, 13.234], [10.0, 0.833, 23.849], [10.062, 9.65, 20.199], [2.876, 1.477, 16.228], [1.251, 3.226, 21.833], [3.003, 4.643, 22.314], [1.251, 1.981, 23.421], [8.256, 7.225, 23.424], [9.907, 0.507, 18.639], [6.503, 4.644, 22.314], [8.303, 8.217, 19.697], [0.01, 8.718, 15.877], [6.542, 5.642, 18.476], [10.113, 7.159, 19.753], [1.357, 8.327, 19.754], [6.549, 7.14, 19.95], [8.262, 8.475, 21.842], [8.249, 4.424, 18.388], [1.252, 5.754, 22.034], [10.003, 9.89, 22.327], [1.254, 8.475, 21.841], [1.219, 3.059, 19.644], [3.007, 7.134, 19.855], [10.006, 8.522, 23.804], [3.002, 8.524, 23.797], [8.252, 1.978, 23.419], [3.0, 3.276, 23.789], [4.805, 4.308, 18.012], [8.233, 3.003, 19.771], [10.001, 3.274, 23.794], [4.751, 0.505, 22.03], [8.249, 9.656, 18.283], [2.788, 9.016, 16.281], [8.233, 6.93, 18.047], [1.259, 4.487, 18.149], [4.744, 8.33, 19.708], [4.677, 7.934, 16.17], [4.754, 5.758, 22.026], [3.04, 4.316, 20.129], [6.5, 3.275, 23.785], [4.845, 9.611, 17.967], [3.0, 9.892, 22.323], [6.551, 0.442, 18.6], [3.007, 6.081, 23.842], [6.479, 1.854, 20.04], [8.254, 0.502, 22.035], [2.934, 1.86, 19.478], [9.058, 1.824, 13.935], [4.924, 7.059, 18.082], [3.002, 0.835, 23.845], [10.051, 4.371, 20.15], [1.25, 0.503, 22.036], [4.749, 3.231, 21.831], [6.502, 9.892, 22.322], [6.434, 9.664, 20.176], [6.504, 6.081, 23.842], [9.845, 5.402, 16.391], [8.258, 3.226, 21.833], [8.254, 5.754, 22.03], [3.163, 0.577, 17.891], [4.708, 3.006, 19.641], [4.75, 1.981, 23.415], [4.755, 7.228, 23.42], [10.003, 6.08, 23.846], [10.004, 4.641, 22.319], [9.657, 5.924, 11.592], [1.254, 7.226, 23.425], [6.4, 4.374, 20.148], [6.505, 8.523, 23.794], [3.035, 9.642, 20.115], [4.753, 8.48, 21.838], [6.5, 0.835, 23.843], [9.962, 5.603, 18.338], [8.441, 4.204, 13.195], [5.515, 8.346, 12.018], [10.35, 1.813, 11.782], [1.165, 9.723, 18.098], [3.91, 6.138, 16.0], [3.255, 0.604, 14.12], [8.173, 6.77, 15.874], [5.014, 4.266, 15.73], [9.902, 9.027, 13.609], [7.137, 2.084, 12.222], [0.759, 1.847, 17.959], [8.224, 1.63, 18.181], [3.073, 5.726, 18.251], [9.544, 10.101, 11.147], [0.528, 4.686, 13.416], [4.979, 1.625, 18.026], [0.764, 3.36, 15.947], [6.615, 5.457, 16.395]]}, "structure_after_r2SCAN": {"cell_angstrom": [10.5, 10.5, 29.0], "elements": "O O O Si O O Si O O Si Si Si O O Si Si O Si O Si O Si Si Si O O Si O Si O O O Si Si O O Si O O Si O O Si O O O O O O O O O O Si O Si Si O O Si O O O O O O O O Si O O O O O O O Hf Hf Hf Hf Hf Hf O Hf O Hf O O O O Hf O Hf O O O Hf O O Hf O O O O O O Hf Hf O O O O Hf Hf O O O O O O O O O O Hf O O O O O Hf Hf Hf Hf O Hf O Hf O O O O O Hf O Lu Sr O O Sr Lu Lu Sr O O O Lu O O O Sr O", "tags": "100100001000001110111101111100100010100001000010111100110001100001110101211222212111111212221122221122111111212121212111212221212211222212121221111111111111111111", "positions_angstrom": [[6.442, 8.038, 14.471], [1.394, 6.51, 7.408], [8.62, 4.161, 5.151], [2.197, 4.939, 13.19], [8.257, 10.079, 8.691], [5.277, 7.773, 5.623], [3.845, 8.242, 6.191], [9.301, 0.424, 6.589], [5.248, 8.219, 10.164], [4.896, 7.31, 8.901], [1.675, 0.043, 8.776], [8.517, 4.153, 8.279], [9.757, 8.275, 7.322], [2.667, 0.768, 7.74], [6.336, 1.18, 11.134], [7.874, 2.671, 13.569], [6.606, 2.884, 14.522], [6.628, 7.547, 6.477], [4.222, 5.918, 9.498], [3.299, 1.382, 10.902], [3.843, 2.343, 9.731], [8.324, 9.552, 10.255], [4.367, 3.67, 6.194], [2.601, 7.891, 12.779], [2.95, 4.003, 14.25], [2.055, 6.544, 13.533], [9.125, 6.451, 10.187], [1.318, 7.137, 17.291], [2.022, 5.938, 6.026], [6.277, 7.185, 8.044], [6.96, 10.151, 10.997], [3.202, 4.806, 6.059], [3.911, 0.792, 6.729], [8.727, 9.536, 7.24], [6.379, 2.092, 9.755], [3.847, 7.892, 7.795], [1.274, 8.476, 16.312], [3.892, 2.138, 5.771], [4.679, 3.568, 7.783], [0.535, 7.675, 8.129], [0.061, 2.708, 6.32], [9.186, 6.704, 13.463], [7.195, 4.681, 5.821], [7.486, 8.92, 6.409], [1.434, 8.998, 8.373], [0.747, 5.16, 5.309], [9.984, 1.913, 19.592], [3.81, 9.864, 5.948], [10.423, 7.029, 9.447], [4.767, 0.877, 11.599], [4.072, 8.391, 13.403], [2.328, 1.856, 12.07], [7.202, 4.192, 7.359], [10.064, 4.243, 5.97], [8.244, 7.851, 10.544], [3.807, 5.978, 11.08], [5.148, 2.332, 8.712], [7.341, 6.294, 5.76], [0.371, 0.977, 8.575], [9.637, 5.263, 12.922], [2.395, 0.18, 10.207], [2.702, 7.331, 5.436], [9.688, 4.899, 7.422], [8.979, 2.593, 8.396], [5.714, 4.137, 5.343], [2.807, 4.811, 11.662], [5.123, 6.04, 12.028], [8.276, 5.226, 9.476], [9.943, 1.676, 7.444], [2.921, 7.364, 11.272], [5.21, 1.019, 7.725], [1.646, 9.159, 12.879], [10.032, 0.928, 23.317], [10.084, 9.713, 19.67], [2.826, 1.322, 15.811], [1.283, 3.322, 21.301], [3.035, 4.739, 21.782], [1.282, 2.076, 22.889], [8.288, 7.321, 22.892], [9.935, 0.538, 18.142], [6.535, 4.74, 21.782], [8.324, 8.288, 19.173], [-0.061, 8.571, 15.464], [6.572, 5.723, 17.969], [10.119, 7.209, 19.255], [1.365, 8.335, 19.249], [6.569, 7.226, 19.42], [8.294, 8.57, 21.309], [8.262, 4.492, 17.859], [1.284, 5.849, 21.502], [10.035, 9.985, 21.795], [1.286, 8.571, 21.309], [1.265, 3.096, 19.175], [3.044, 7.217, 19.313], [10.038, 8.617, 23.271], [3.034, 8.619, 23.265], [8.284, 2.074, 22.887], [3.032, 3.372, 23.257], [4.859, 4.366, 17.519], [8.272, 3.078, 19.242], [10.033, 3.37, 23.262], [4.783, 0.601, 21.498], [8.263, 9.709, 17.742], [2.781, 8.746, 15.73], [8.269, 6.996, 17.53], [1.273, 4.436, 17.613], [4.773, 8.415, 19.154], [4.684, 7.797, 15.568], [4.786, 5.853, 21.494], [3.068, 4.424, 19.602], [6.532, 3.37, 23.253], [4.873, 9.685, 17.443], [3.032, 9.987, 21.791], [6.573, 0.532, 18.066], [3.039, 6.176, 23.31], [6.534, 1.934, 19.511], [8.286, 0.597, 21.503], [3.007, 1.954, 19.127], [9.227, 1.804, 13.849], [4.948, 7.123, 17.541], [3.034, 0.931, 23.313], [10.086, 4.444, 19.615], [1.282, 0.599, 21.504], [4.781, 3.327, 21.298], [6.533, 9.988, 21.79], [6.459, 9.756, 19.637], [6.536, 6.177, 23.309], [9.815, 5.386, 15.864], [8.29, 3.322, 21.301], [8.286, 5.85, 21.498], [3.139, 0.624, 17.574], [4.763, 3.085, 19.157], [4.782, 2.077, 22.883], [4.787, 7.323, 22.888], [10.034, 6.175, 23.314], [10.035, 4.736, 21.786], [9.819, 5.592, 11.347], [1.286, 7.322, 22.893], [6.438, 4.463, 19.634], [6.537, 8.619, 23.262], [3.042, 9.74, 19.54], [4.785, 8.575, 21.306], [6.531, 0.93, 23.311], [10.018, 5.638, 17.808], [8.474, 4.147, 13.076], [5.832, 7.958, 12.199], [10.4, 1.915, 11.613], [1.19, 9.634, 17.551], [3.891, 6.077, 15.521], [3.251, 0.308, 13.822], [8.241, 6.792, 15.381], [5.043, 4.212, 15.303], [9.864, 9.075, 13.251], [7.266, 1.981, 12.155], [0.967, 1.723, 17.584], [8.288, 1.692, 17.657], [3.082, 5.736, 17.755], [9.567, 10.162, 11.035], [0.573, 4.463, 13.228], [4.957, 1.702, 17.566], [0.832, 3.147, 15.503], [6.571, 5.607, 15.874]]}, "run_times": ["melt and quench of 2 cells with the learned potential PET-MAD, 64 runs (162 atoms): 1,963 to 6,374 s each on 4 vCPUs (AMD EPYC, Intel Xeon).", "r²SCAN relaxation, 128 runs (162 atoms): 132 to 959 s each on 16 vCPUs (AMD EPYC, Intel Xeon).", "HSE06 single point, 4 runs (162 atoms): 443 to 1,154 s each on 16 vCPUs (AMD EPYC, Intel Xeon)."]}